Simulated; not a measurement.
{"formula": "CsNiBr3", "space_group": "P6_3/mmc", "property": "relaxed structure and formation energy", "method": {"name": "r²SCAN+U+rVV10 (U = 2.4 eV on Ni)", "program": "dft", "known_error": "On oxides and halides with a U in our tests, it missed measured formation enthalpies by 0.03 eV per atom and volumes by 2% on average. Its competing phases and elements may have used any of our builds. Put on one zero, their energies agreed within 0.13 meV per atom in nine of ten, but about one magnetic run in fifty ended in another state."}, "notes": ["A learned potential took the relaxation's first steps, and DFT finished it. No distortion of lower symmetry was looked for, except any that an order of spins or orbitals brings, so the crystal may be unstable against one.", "The hull is built from a list of measured and predicted phases of these elements, in the same method. Most of those were relaxed by a learned potential and then loosely by DFT, which in a few left the potential's cell as it was.", "The energies of the metals with a U, and of O₂, F₂ and Cl₂, each have a shift that is fitted to measured formation enthalpies.", "The formation energy is relative to bcc Cs, Ni's fitted energy and solid Br₂.", "Our list of phases has no other structure of this formula, so none was compared.", "Its gap is called direct or indirect in the zone of the magnetic cell, which is twice as large as the crystal's primitive cell and folds its bands.", "In our tests on five chlorides and bromides, the gap in r²SCAN with a U was up to 1.5 eV too narrow.", "r²SCAN+U+rVV10 can choose the wrong magnetic order, or give one to a crystal that really has none."], "values": {"formation_energy_eV_per_atom": -1.27, "energy_above_hull_meV_per_atom": 0, "band_gap_eV": 2.76, "gap_is_direct": false, "least_direct_gap_eV": 2.77, "density_g_per_cm3": 4.78, "volume_Å3_per_atom": 29.94, "magnetic_order": "antiferromagnetic", "kind_of_order_is_decided_in_this_method": true, "net_moment_μB_per_formula_unit": 0.0, "dimensions_of_bonding": 3, "is_polar": false, "nearest_neighbours_Å": {"Ni–Br": 2.57, "Cs–Br": 3.73}, "neighbours": {"Cs": "12 Br (6 at 3.73 and 6 at 3.85 Å) [CsBr₁₂ anticuboctahedron]", "Ni": "6 Br at 2.57 Å [NiBr₆ octahedron]", "Br": "2 Ni at 2.57 Å (75° apart) and 4 Cs (2 at 3.73 and 2 at 3.85 Å)"}, "shortest_distances_of_other_pairs_Å": {"Ni–Ni": 3.11}, "lowest_mixture_of_other_formulas": [{"formula": "NiBr2", "space_group": "R-3m", "share_of_atoms": 0.6, "formation_energy_eV_per_atom": -0.666, "structure_is_from": "the Materials Project"}, {"formula": "CsBr", "space_group": "Pm-3m", "share_of_atoms": 0.4, "formation_energy_eV_per_atom": -2.06, "structure_is_from": "the Materials Project"}], "energy_above_that_mixture_meV_per_atom": -47}, "measured": ["Measured at 100 K: a = 7.431 Å and c = 6.202 Å (Raw et al., Journal of Solid State Chemistry, 2012; COD 1562944). The relaxed volume is 1.0% larger. In the measured cell, the relaxed fractional coordinates put every atom within 0.01 Å of its measured place.", "The measured magnetic order is antiferromagnetic (quoted by Gubbens et al., 2006).", "A real order can be non-collinear, or repeat over a longer distance than any of the few arrangements that are calculated.", "Measured: volume 29.66 Å³/atom (100 K, diffraction)."], "structure": {"cell": {"a": 7.453, "c": 6.225}, "sites": [["Cs", "2c", "1/3", "2/3", 0.25], ["Ni", "2a", 0, 0, 0], ["Br", "6h", 0.842, 0.684, 0.25]], "relaxed_in": "r²SCAN+U+rVV10 (U = 2.4 eV on Ni)", "before_relaxation": {"source": "a measured one from the Crystallography Open Database", "space_group": "P6_3/mmc", "cell": {"a": 7.431, "c": 6.202}, "sites": [["Cs", "2c", "1/3", "2/3", 0.25], ["Ni", "2a", 0, 0, 0], ["Br", "6h", 0.8425, 0.685, 0.25]]}}, "notes_on_the_results": {"notes": ["Through its 6 Br, Ni shares faces with 2 Ni. That count leaves out Cs.", "The relaxed crystal is itself among the listed phases, one from the Materials Project, and the Materials Project or the COD lists a sample in its space group.", "Occupations of the d shells' natural orbitals, out of 1 for each spin, with U = 2.4 eV on Ni: Ni, majority 1.00 × 5 and minority 1.00 × 3, 0.20 × 2."]}, "run_times": {"relaxation_and_ground_state": ["r²SCAN+U+rVV10 single point, 7 runs: from 10 s (10 atoms, 36 k-points, light settings) to 26 s (20 atoms, 18 k-points, spin-polarised, light settings) on 4 vCPUs (AMD EPYC), summing to 1.8 min.", "r²SCAN+U+rVV10 single point, 5 runs (spin-polarised): from 9 s (20 atoms, 32 k-points, light settings) to 23 s (20 atoms, 108 k-points) on 16 vCPUs (AMD EPYC), summing to 73 s.", "r²SCAN+U+rVV10 relaxation (10 atoms, 36 k-points, spin-polarised, 6 steps): 16 s on 16 vCPUs (Intel Xeon).", "r²SCAN+U+rVV10 single point with band energies, 3 runs (20 atoms, 108 k-points, spin-polarised): from 19 s (bands at 7 k-points) to 48 s (bands at 48 k-points) on 16 vCPUs (AMD EPYC), summing to 1.7 min.", "Together these used 58 vCPU-minutes."]}}